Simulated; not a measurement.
{"formula": "FeNi8Pt2", "space_group": "C2/m", "property": "relaxed structure and formation energy", "method": {"name": "r²SCAN", "program": "dft", "known_error": "On magnetic metals in our tests, it missed measured formation enthalpies by 0.08 eV per atom and volumes by 2% on average. Its competing phases and elements may have used any of our builds. Put on one zero, their energies agreed within 0.13 meV per atom in nine of ten, but about one magnetic run in fifty ended in another state."}, "notes": ["A learned potential took the relaxation's first steps, and DFT finished it. No distortion of lower symmetry was looked for, except any that an order of spins or orbitals brings, so the crystal may be unstable against one.", "The values with spin–orbit coupling rest on a further run, with no atom moved and the spins started along c. All the others leave it out.", "The hull is built from a list of measured and predicted phases of these elements, in the same method. Most of those were relaxed by a learned potential and then loosely by DFT, which in a few left the potential's cell as it was.", "In our tests the cohesive energies of 22 transition metals missed by 0.4 eV per atom on average, and a compound carries its elements' errors in proportion.", "The states at the Fermi level are averaged over about 0.1 eV.", "A label such as Ni1 counts that element's sites, in the structure's order.", "The formation energy is relative to ferromagnetic bcc Fe, ferromagnetic fcc Ni and fcc Pt.", "Our list of phases has no other structure of this formula, so none was compared.", "r²SCAN puts the magnetic metals Cr, Fe and Co too low in energy beside many of their compounds, so one that has been made can seem unstable, most of all where that element is among its competing phases. In our tests, the formation energies of CoSb, Co₂P, Zr₂Co, HfCo₂, FeGe, FeSi and Cr₃Si lay about 0.1 to 0.2 eV per atom above measured ones, but those of Pt's alloys with Cr or Fe (CrPt₃, FePt, FePt₃ and Fe₃Pt) lay about as far below.", "r²SCAN can give a metal moments that are too large, or that the real one lacks, and can choose the wrong order."], "values": {"formation_energy_eV_per_atom": -0.09, "energy_above_hull_meV_per_atom": 30, "cohesive_energy_eV_per_atom": 4.93, "band_gap_eV": 0.0, "states_at_fermi_level_per_eV_per_atom": 0.8, "unenhanced_sommerfeld_coefficient_mJ_per_K2_per_mol_of_atoms": 1.89, "density_g_per_cm3": 11.88, "volume_Å3_per_atom": 11.63, "magnetic_order": "ferromagnetic", "kind_of_order_is_decided_in_this_method": true, "net_moment_μB_per_formula_unit": 9.65, "formation_energy_with_spin_orbit_eV_per_atom": -0.089, "band_gap_with_spin_orbit_eV": 0.0, "states_at_fermi_level_with_spin_orbit_per_eV_per_atom": 0.82, "dimensions_of_bonding": 3, "is_polar": false, "nearest_neighbours_Å": {"Ni–Ni": 2.45, "Fe–Ni": 2.47, "Ni–Pt": 2.51}, "neighbours": {"Fe": "12 Ni (4 at 2.47, 4 at 2.49 and 4 at 2.53 Å) [cuboctahedron]", "Ni1": "8 Ni at 2.46 to 2.60 Å, 1 Fe at 2.47 Å and 3 Pt (2 at 2.57 and 1 at 2.68 Å) [cuboctahedron]", "Ni2": "1 Fe at 2.47 Å, 3 Pt (1 at 2.51 and 2 at 2.53 Å) and 8 Ni at 2.51 to 2.68 Å [cuboctahedron]", "Ni3": "7 Ni at 2.45 to 2.68 Å, 2 Fe at 2.49 Å and 3 Pt at 2.62 Å [cuboctahedron]", "Ni4": "9 Ni at 2.45 to 2.59 Å, 1 Pt at 2.51 Å and 2 Fe at 2.53 Å [cuboctahedron]", "Pt": "10 Ni at 2.51 to 2.68 Å and 2 Pt at 2.67 Å [cuboctahedron]"}, "shortest_distances_of_other_pairs_Å": {"Fe–Fe": 3.6, "Fe–Pt": 3.62}, "lowest_mixture_of_other_formulas": [{"formula": "Ni3Pt", "space_group": "Pm-3m", "share_of_atoms": 0.364, "formation_energy_eV_per_atom": -0.09, "structure_is_from": "the Materials Project"}, {"formula": "FeNi2Pt", "space_group": "P4/mmm", "share_of_atoms": 0.364, "formation_energy_eV_per_atom": -0.242, "structure_is_from": "Alexandria"}, {"formula": "Ni", "share_of_atoms": 0.273}], "energy_above_that_mixture_meV_per_atom": 30}, "structure": {"cell": {"a": 12.962, "b": 3.6, "c": 5.703, "beta": 105.88}, "sites": [["Fe", "2a", 0, 0, 0], ["Ni", "4i", 0.0854, 0, 0.4448], ["Ni", "4i", 0.1761, 0, 0.9126], ["Ni", "4i", 0.3689, 0, 0.8256], ["Ni", "4i", 0.458, 0, 0.2709], ["Pt", "4i", 0.2778, 0, 0.3549]], "relaxed_in": "r²SCAN", "before_relaxation": {"source": "a calculated one from the Alexandria database", "space_group": "C2/m", "cell": {"a": 13.04, "b": 3.641, "c": 5.756, "beta": 105.95}, "sites": [["Fe", "2a", 0, 0, 0], ["Ni", "4i", 0.0853, 0, 0.4445], ["Ni", "4i", 0.1763, 0, 0.9109], ["Ni", "4i", 0.3689, 0, 0.8271], ["Ni", "4i", 0.4584, 0, 0.2707], ["Pt", "4i", 0.277, 0, 0.3554]]}}, "run_times": {"relaxation_and_ground_state": ["The learned potential PET-OMat, first guess at the structure, which DFT may not use (11 atoms): 11 s on 4 vCPUs (AMD EPYC).", "r²SCAN single point, 2 runs (11 atoms): 26 s (80 k-points, spin-polarised) and 37 s (392 k-points, light settings) on 4 vCPUs (Intel Xeon).", "r²SCAN single point, 15 runs (spin-polarised): from 15 s (11 atoms, 432 k-points, light settings) to 7.0 min (44 atoms, 120 k-points, light settings) on 16 vCPUs (Intel Xeon), summing to 19 min.", "r²SCAN relaxation, 2 runs (spin-polarised, 5 steps): 28 s (11 atoms, 336 k-points) and 49 s (22 atoms, 144 k-points) on 16 vCPUs (Intel Xeon).", "r²SCAN single point (22 atoms, 240 k-points, spin-polarised, light settings): 21 min on 32 vCPUs (Intel Xeon).", "r²SCAN single point with band energies, 2 runs (11 atoms, 800 k-points, bands at 241 k-points, spin-polarised): 71 to 75 s each on 16 vCPUs (Intel Xeon).", "r²SCAN single point with density of states (11 atoms, 196 k-points, 1,568-point k-mesh for the density of states, spin-polarised): 43 s on 16 vCPUs (Intel Xeon).", "r²SCAN+SOC single point with density of states (11 atoms, 196 k-points, 1,568-point k-mesh for the density of states): 2.7 min on 16 vCPUs (Intel Xeon).", "Together these used 18 vCPU-hours."]}}